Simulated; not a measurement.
{"series": "Ions by the loss of OAc from MMe(OAc), in the gas", "what_changes": "the central atom, M", "about": "These values are gathered from the members' own records, and the series may have further members that aren't given here. A pair of members is compared in the methods that have both. The methods disagree on it if two put it in opposite orders, each by more than any stated margin, and it's otherwise too close to tell if one is within that margin. Signs are counted likewise. A percentage is null where the mean size is within the margin. Agreement between methods doesn't show that they're right.", "quantities": [{"quantity": "the threshold at 0 K of dissociative attachment, with the electron on what is lost, in eV", "methods_and_checks": ["A threshold is the least energy that an electron has to bring for the parts at rest, with no barrier or resonance calculated, and a negative one means that the step gives out energy. Single points in PySCF, in a triple-zeta basis with diffuse functions (quadruple zeta for CCSD(T)), on ωB97X-D3(BJ) structures, with a shared spin–orbit shift and, unless the value is vertical, zero-point energy. A member may never have been made. Each ion has the lowest form that any start reached. Other isomers weren't searched for, and may lie lower. Thresholds of attachment aren't checked against measurements."], "members": [{"member": "e⁻ + ZnMe(OAc) → ZnMe + OAc⁻", "ωB97M-V": 1.39, "PBE0-D3(BJ)": 1.3, "r²SCAN-D4": 1.33, "B2GP-PLYP-D3(BJ)": 1.35, "CCSD(T)": 1.55}, {"member": "e⁻ + AlMe(OAc) → AlMe + OAc⁻", "ωB97M-V": 0.87, "PBE0-D3(BJ)": 1.13, "r²SCAN-D4": 1.33, "B2GP-PLYP-D3(BJ)": 1.03, "CCSD(T)": 0.98}, {"member": "e⁻ + GaMe(OAc) → GaMe + OAc⁻", "ωB97M-V": -0.13, "PBE0-D3(BJ)": -0.01, "r²SCAN-D4": 0.16, "B2GP-PLYP-D3(BJ)": -0.04, "CCSD(T)": -0.1}, {"member": "e⁻ + InMe(OAc) → InMe + OAc⁻", "ωB97M-V": -0.27, "PBE0-D3(BJ)": -0.24, "r²SCAN-D4": -0.06, "B2GP-PLYP-D3(BJ)": -0.32, "CCSD(T)": -0.32}], "agreement": {"margin": 0.05, "all methods": {"on_each_member's_sign": {"agree": 3, "disagree": 1}, "on_each_pair's_order": {"agree": 5, "disagree": 0, "too_close_to_tell": 1}}, "PBE0-D3(BJ) against ωB97M-V": {"on_each_member's_sign": {"agree": 3, "disagree": 0, "too_close_to_tell": 1}, "on_each_pair's_order": {"agree": 6, "disagree": 0}, "mean_difference": 0.08, "mean_absolute_difference_as_percent_of_the_mean_size": 18.8, "mean_absolute_difference_in_changes_between_members_as_percent_of_their_mean_size": 19.1}, "r²SCAN-D4 against ωB97M-V": {"on_each_member's_sign": {"agree": 3, "disagree": 1}, "on_each_pair's_order": {"agree": 5, "disagree": 0, "too_close_to_tell": 1}, "mean_difference": 0.225, "mean_absolute_difference_as_percent_of_the_mean_size": 38.3, "mean_absolute_difference_in_changes_between_members_as_percent_of_their_mean_size": 27.4}, "B2GP-PLYP-D3(BJ) against ωB97M-V": {"on_each_member's_sign": {"agree": 3, "disagree": 0, "too_close_to_tell": 1}, "on_each_pair's_order": {"agree": 6, "disagree": 0}, "mean_difference": 0.04, "mean_absolute_difference_as_percent_of_the_mean_size": 12.8, "mean_absolute_difference_in_changes_between_members_as_percent_of_their_mean_size": 12.7}, "CCSD(T) against ωB97M-V": {"on_each_member's_sign": {"agree": 4, "disagree": 0}, "on_each_pair's_order": {"agree": 6, "disagree": 0}, "mean_difference": 0.0625, "mean_absolute_difference_as_percent_of_the_mean_size": 13.2, "mean_absolute_difference_in_changes_between_members_as_percent_of_their_mean_size": 11.9}}}, {"quantity": "the threshold at 0 K of dissociative ionisation, in eV", "methods_and_checks": ["A threshold is the least energy that an electron has to bring for the parts at rest, with no barrier or resonance calculated, and a negative one means that the step gives out energy. Single points in PySCF, in a triple-zeta basis with diffuse functions (quadruple zeta for CCSD(T)), on ωB97X-D3(BJ) structures, with a shared spin–orbit shift and, unless the value is vertical, zero-point energy. A member may never have been made. Each ion has the lowest form that any start reached. Other isomers weren't searched for, and may lie lower. The check that follows covers only the members that are marked as within it. On 16 measured thresholds of dissociative ionisation (of halomethanes, three hydrides and three carbonyls), ωB97M-V is off by a mean of 0.25 eV (2.1%), which passes the limit of 3% that was set beforehand, as do its trends."], "members": [{"member": "e⁻ + ZnMe(OAc) → ZnMe⁺ + OAc + 2 e⁻", "ωB97M-V": 11.87, "PBE0-D3(BJ)": 11.62, "r²SCAN-D4": 11.64, "B2GP-PLYP-D3(BJ)": 11.75, "CCSD(T)": 12.03}, {"member": "e⁻ + AlMe(OAc) → AlMe⁺ + OAc + 2 e⁻", "ωB97M-V": 11.83, "PBE0-D3(BJ)": 11.79, "r²SCAN-D4": 11.75, "B2GP-PLYP-D3(BJ)": 11.87, "CCSD(T)": 12.08}, {"member": "e⁻ + GaMe(OAc) → GaMe⁺ + OAc + 2 e⁻", "ωB97M-V": 10.91, "PBE0-D3(BJ)": 10.72, "r²SCAN-D4": 10.74, "B2GP-PLYP-D3(BJ)": 10.88, "CCSD(T)": 11.03}, {"member": "e⁻ + InMe(OAc) → InMe⁺ + OAc + 2 e⁻", "ωB97M-V": 10.36, "PBE0-D3(BJ)": 10.06, "r²SCAN-D4": 10.06, "B2GP-PLYP-D3(BJ)": 10.17, "CCSD(T)": 10.35}], "agreement": {"margin": 0.05, "all methods": {"on_each_member's_sign": {"agree": 4, "disagree": 0}, "on_each_pair's_order": {"agree": 5, "disagree": 0, "too_close_to_tell": 1}}, "PBE0-D3(BJ) against ωB97M-V": {"on_each_member's_sign": {"agree": 4, "disagree": 0}, "on_each_pair's_order": {"agree": 5, "disagree": 0, "too_close_to_tell": 1}, "mean_difference": -0.195, "mean_absolute_difference_as_percent_of_the_mean_size": 1.7, "mean_absolute_difference_in_changes_between_members_as_percent_of_their_mean_size": 15.4}, "r²SCAN-D4 against ωB97M-V": {"on_each_member's_sign": {"agree": 4, "disagree": 0}, "on_each_pair's_order": {"agree": 5, "disagree": 0, "too_close_to_tell": 1}, "mean_difference": -0.195, "mean_absolute_difference_as_percent_of_the_mean_size": 1.7, "mean_absolute_difference_in_changes_between_members_as_percent_of_their_mean_size": 13.2}, "B2GP-PLYP-D3(BJ) against ωB97M-V": {"on_each_member's_sign": {"agree": 4, "disagree": 0}, "on_each_pair's_order": {"agree": 5, "disagree": 0, "too_close_to_tell": 1}, "mean_difference": -0.075, "mean_absolute_difference_as_percent_of_the_mean_size": 0.8, "mean_absolute_difference_in_changes_between_members_as_percent_of_their_mean_size": 14.3}, "CCSD(T) against ωB97M-V": {"on_each_member's_sign": {"agree": 4, "disagree": 0}, "on_each_pair's_order": {"agree": 5, "disagree": 0, "too_close_to_tell": 1}, "mean_difference": 0.13, "mean_absolute_difference_as_percent_of_the_mean_size": 1.2, "mean_absolute_difference_in_changes_between_members_as_percent_of_their_mean_size": 15.0}}}, {"quantity": "the threshold at 0 K of dissociative attachment, with the electron on what remains, in eV", "methods_and_checks": ["A threshold is the least energy that an electron has to bring for the parts at rest, with no barrier or resonance calculated, and a negative one means that the step gives out energy. Single points in PySCF, in a triple-zeta basis with diffuse functions (quadruple zeta for CCSD(T)), on ωB97X-D3(BJ) structures, with a shared spin–orbit shift and, unless the value is vertical, zero-point energy. A member may never have been made. Each ion has the lowest form that any start reached. Other isomers weren't searched for, and may lie lower. Thresholds of attachment aren't checked against measurements."], "members": [{"member": "e⁻ + ZnMe(OAc) → ZnMe⁻ + OAc", "ωB97M-V": 3.81, "PBE0-D3(BJ)": 3.56, "r²SCAN-D4": 3.47, "B2GP-PLYP-D3(BJ)": 3.75, "CCSD(T)": 3.94}, {"member": "e⁻ + InMe(OAc) → InMe⁻ + OAc", "ωB97M-V": 2.85, "PBE0-D3(BJ)": 2.55, "r²SCAN-D4": 2.5, "B2GP-PLYP-D3(BJ)": 2.74, "CCSD(T)": 2.78}], "agreement": {"margin": 0.05, "all methods": {"on_each_member's_sign": {"agree": 2, "disagree": 0}, "on_each_pair's_order": {"agree": 1, "disagree": 0}}, "PBE0-D3(BJ) against ωB97M-V": {"on_each_member's_sign": {"agree": 2, "disagree": 0}, "on_each_pair's_order": {"agree": 1, "disagree": 0}, "mean_difference": -0.275, "mean_absolute_difference_as_percent_of_the_mean_size": 8.3, "mean_absolute_difference_in_changes_between_members_as_percent_of_their_mean_size": 5.2}, "r²SCAN-D4 against ωB97M-V": {"on_each_member's_sign": {"agree": 2, "disagree": 0}, "on_each_pair's_order": {"agree": 1, "disagree": 0}, "mean_difference": -0.345, "mean_absolute_difference_as_percent_of_the_mean_size": 10.4, "mean_absolute_difference_in_changes_between_members_as_percent_of_their_mean_size": 1.0}, "B2GP-PLYP-D3(BJ) against ωB97M-V": {"on_each_member's_sign": {"agree": 2, "disagree": 0}, "on_each_pair's_order": {"agree": 1, "disagree": 0}, "mean_difference": -0.085, "mean_absolute_difference_as_percent_of_the_mean_size": 2.6, "mean_absolute_difference_in_changes_between_members_as_percent_of_their_mean_size": 5.2}, "CCSD(T) against ωB97M-V": {"on_each_member's_sign": {"agree": 2, "disagree": 0}, "on_each_pair's_order": {"agree": 1, "disagree": 0}, "mean_difference": 0.03, "mean_absolute_difference_as_percent_of_the_mean_size": 3.0, "mean_absolute_difference_in_changes_between_members_as_percent_of_their_mean_size": 20.8}}}]}